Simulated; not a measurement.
{"material": "amorphous SiO₂/largely crystalline HfO₂ with an oxide layer of Th, at 10.9×10¹⁴ cations/cm²", "family": "thinner and thicker dipole layers between amorphous silica and largely crystalline hafnia", "design": {"dopant": "Th", "codopant": null, "share": 50, "cations": 12}, "added_cations_1e14_per_cm2": {"Th": 10.88}, "method": "Learned potentials made this structure. NEP89 quenched the two films, and PET-MAD relaxed them, and then, with every mass set to 25 u, melted the middle of the stack at 5000 K, held it at 3200 K for 4.5 ps, cooled it to 1400 K in 9 ps and then to 100 K, and relaxed it. r²SCAN at 500 eV (PAW, Γ point, dipole correction) then relaxed it for up to 12 steps, towards 0.12 eV/Å. Atoms tagged 0 stayed where the potentials put them, and those tagged 2 moved as one body. The undoped stacks' and crystalline oxides' values were calculated beforehand in the DFT code, with the same PAW files. A threshold shift is the vacuum step of a blank, which is the same stack with a layer of HfO₂, less this stack's. The blank's layer has as many cations as this one. What HSE06 adds to the blank is taken from a blank with eight. No cell was tested for whether bonds still join the silica to the hafnia.", "check_against_measurements": "At this dose the method failed its check. With La, Al and Y, mean shifts from the blank were 0.37 V off, where predicting no shift gives 0.29, though the three came out in the measured order. From the stack with no layer, which wasn't the check's zero, they were 0.20 V off. The measured values were interpolated or scaled from other doses, and the other elements and quantities are unchecked at this one. No measured shift was compared for Th.", "limits": "There is no silicon channel, gate metal or fixed charge, and the layer was put at the interface by hand. The potentials have no explicit long-range electrostatics. PET-MAD's energies favour large dipoles more than r²SCAN's do, so it probably exaggerates differences between layers. The slab's free faces can set its gap. The melt's height is fixed by an assumed volume for each oxide, which the added thickness mostly repeats.", "note": "This is one small glass. Its step scatters from glass to glass by 0.6 to 1.2 V, depending on the layer, so only the mean of many is a prediction. A state's shares are as the DFT code divides it among the atoms, and another division would give other shares.", "zero_of_the_shifts": "The blank only adds HfO₂ to HfO₂, which should shift nothing, yet its vacuum step lies 0.41 ± 0.05 V from that of the stack with no layer, for an unknown cause. So the zero of these shifts is unsure by about that much, and those from the blank were mostly more negative than the measured ones.", "threshold_shift_of_all_cells_V": {"mean": -0.515, "standard_error": 0.069, "cells": 127, "mean_from_the_stack_with_no_layer": -0.105}, "r2SCAN": {"vacuum_step_hafnia_less_silica_eV": -0.68, "slab_gap_eV": 4.381, "highest_filled_state_shares": {"O": 0.89, "Si": 0.01, "Hf": 0.01, "Th": 0.09}, "lowest_empty_state_shares": {"O": 0.43, "Si": 0.0, "Hf": 0.15, "Th": 0.42}, "threshold_shift_V": 0.119, "largest_force_left_eV_per_angstrom": 0.288, "dopants": {"Th": {"effective_coordination_number": 5.81, "oxygen_bond_angstrom": 2.356, "share_of_its_oxygens_on_Si": 0.28, "share_of_its_oxygens_on_Hf": 0.51}}, "Si_O_Si_bridges": 42, "oxygens_on_one_Si": 12, "O_O_bonds": 0}, "structure_from_the_learned_potentials": {"cell_angstrom": [10.5, 10.5, 32.0], "elements": "O O Si Si Si O O O Si O O Si O O Si O Si O Si Si O O O O O Si O Si O O O O Si O Si Si O O Si O O O O Si O O O O O O Si O O Si O O O O O O Si O Si O Si Si O O O Si Si O O O O O O O Hf O O Hf O Hf O Hf Hf O Hf O Hf Hf O O Hf O O O Hf O O O O O O Hf O O Hf O O Hf O O Hf O Hf O Hf O Hf Hf Hf O Hf O Hf O O O Hf O O O O O O O O O Hf O O Hf Th Th O O O O O Th Th O O Th O O O O Th O O O O Th Th O O Th O O O O Th O Th O Th O", "tags": "111000111001100110111010000111100000001000100111101011110011111010111000221111211121221112211211222122211221112111112111122122111212121122111112111111111111111111111111111111111111", "positions_angstrom": [[5.073, 9.209, 11.052], [9.102, 10.167, 11.439], [0.636, 5.387, 11.214], [5.177, 0.056, 7.224], [10.236, 8.836, 7.609], [8.065, 0.122, 8.923], [4.653, 2.206, 12.904], [1.954, 9.843, 10.473], [9.41, 8.871, 12.367], [1.141, 4.42, 8.003], [4.697, 5.555, 6.043], [0.201, 2.453, 11.095], [1.955, 2.971, 17.662], [2.021, 5.082, 5.638], [1.091, 3.98, 6.437], [0.357, 8.272, 12.012], [4.404, 8.57, 12.395], [6.965, 6.523, 7.186], [9.372, 10.492, 9.872], [4.788, 4.556, 9.841], [1.269, 6.264, 9.973], [5.476, 10.496, 8.787], [8.051, 6.706, 9.623], [4.266, 1.364, 6.824], [8.49, 2.088, 7.194], [3.159, 6.142, 6.169], [2.283, 10.496, 5.853], [5.245, 0.156, 10.345], [0.367, 3.952, 10.53], [1.7, 1.869, 11.031], [4.871, 5.816, 10.883], [9.384, 10.019, 6.814], [2.674, 8.983, 6.367], [4.204, 9.258, 6.944], [2.622, 1.268, 6.837], [8.585, 3.684, 6.85], [8.774, 4.814, 8.03], [2.877, 6.382, 7.756], [2.393, 0.848, 10.012], [6.706, 0.15, 6.617], [2.934, 7.616, 5.485], [1.292, 8.655, 7.198], [0.898, 6.559, 20.501], [8.154, 0.487, 7.345], [1.854, 2.555, 6.258], [8.164, 7.916, 11.933], [3.201, 4.47, 9.524], [5.468, 7.419, 12.819], [5.564, 3.38, 10.671], [9.471, 7.399, 7.417], [5.919, 2.423, 11.947], [7.084, 4.106, 6.259], [7.165, 5.554, 11.997], [2.272, 3.262, 16.076], [6.342, 0.94, 11.292], [2.909, 8.033, 12.148], [10.009, 3.853, 6.004], [5.543, 4.683, 8.407], [4.524, 9.628, 13.605], [9.633, 5.832, 11.622], [8.235, 6.472, 11.203], [7.088, 2.834, 13.032], [1.728, 9.15, 11.918], [2.164, 1.002, 8.396], [5.593, 5.854, 12.336], [2.068, 5.464, 8.819], [9.966, 1.499, 9.967], [3.929, 1.057, 10.406], [9.074, 9.216, 13.896], [8.352, 6.4, 8.049], [6.032, 5.204, 6.933], [10.206, 9.215, 9.19], [9.385, 3.423, 24.871], [1.879, 10.284, 24.252], [0.872, 8.155, 15.321], [5.31, 7.76, 17.826], [6.726, 9.172, 22.387], [5.678, 8.149, 20.298], [3.322, 8.684, 24.7], [2.988, 5.846, 18.701], [2.089, 3.917, 20.469], [5.647, 7.374, 22.359], [9.964, 8.768, 26.515], [5.881, 3.855, 23.708], [1.91, 1.689, 26.177], [3.091, 1.648, 24.514], [7.293, 9.762, 20.537], [5.002, 5.814, 23.669], [0.576, 0.228, 22.521], [4.139, 3.466, 24.666], [8.696, 1.505, 24.666], [1.968, 7.042, 22.179], [10.036, 5.127, 22.789], [6.82, 4.84, 25.411], [5.931, 0.093, 23.672], [4.76, 1.315, 22.557], [9.776, 7.118, 24.629], [7.222, 7.831, 26.442], [5.947, 6.704, 25.49], [3.737, 0.078, 17.34], [9.89, 10.259, 24.375], [1.515, 3.64, 24.377], [1.991, 8.736, 26.33], [6.746, 2.068, 24.202], [5.182, 3.884, 21.723], [0.636, 7.01, 26.09], [1.733, 6.9, 24.392], [1.986, 1.796, 22.782], [4.014, 4.564, 20.116], [6.026, 2.328, 17.32], [1.902, 5.115, 26.4], [3.88, 7.607, 19.266], [0.941, 3.932, 15.384], [7.364, 1.033, 21.629], [6.994, 6.801, 19.161], [2.422, 5.121, 22.7], [8.73, 5.328, 24.631], [9.727, 1.805, 22.761], [5.738, 2.039, 20.928], [7.666, 4.344, 23.042], [1.032, 3.638, 22.315], [3.033, 5.26, 24.691], [0.522, 3.472, 26.071], [3.907, 6.504, 21.036], [8.392, 8.627, 25.037], [9.906, 1.507, 26.358], [8.536, 4.833, 21.35], [5.626, 0.29, 19.738], [4.23, 2.557, 19.618], [7.389, 10.421, 25.034], [9.674, 1.004, 17.098], [9.926, 5.298, 26.411], [0.875, 8.77, 21.981], [5.406, 8.476, 24.253], [7.402, 7.019, 23.97], [3.493, 8.235, 22.741], [3.952, 6.851, 25.752], [4.318, 0.108, 24.938], [7.542, 3.188, 20.332], [10.127, 3.612, 20.767], [9.163, 1.717, 20.453], [9.323, 10.097, 21.066], [3.509, 7.34, 15.256], [0.698, 10.357, 25.964], [1.719, 6.118, 14.665], [6.146, 0.15, 17.474], [8.732, 2.555, 15.981], [7.558, 6.37, 17.203], [9.679, 5.907, 14.83], [8.226, 8.425, 19.247], [9.643, 2.68, 18.45], [0.686, 4.93, 18.909], [2.28, 10.103, 15.253], [0.547, 0.762, 15.697], [6.79, 8.195, 15.214], [9.06, 3.742, 14.188], [6.795, 4.444, 15.627], [8.72, 5.456, 19.348], [0.811, 1.033, 20.602], [8.112, 0.701, 18.942], [7.604, 3.837, 17.798], [0.058, 7.032, 17.879], [2.545, 9.018, 19.548], [3.407, 4.481, 15.829], [3.018, 1.989, 15.385], [5.431, 6.471, 15.867], [5.199, 2.926, 14.899], [5.08, 5.053, 13.614], [10.035, 2.579, 12.558], [2.563, 1.018, 18.998], [1.487, 5.428, 12.569], [7.146, 6.368, 21.25], [8.395, 10.027, 16.57], [1.739, 10.182, 13.129], [9.203, 7.787, 16.067], [6.102, 0.719, 15.225], [6.818, 9.844, 13.8], [5.708, 5.14, 18.952], [0.138, 8.662, 19.641], [0.569, 10.425, 18.191]]}, "structure_after_r2SCAN": {"cell_angstrom": [10.5, 10.5, 32.0], "elements": "O O Si Si Si O O O Si O O Si O O Si O Si O Si Si O O O O O Si O Si O O O O Si O Si Si O O Si O O O O Si O O O O O O Si O O Si O O O O O O Si O Si O Si Si O O O Si Si O O O O O O O Hf O O Hf O Hf O Hf Hf O Hf O Hf Hf O O Hf O O O Hf O O O O O O Hf O O Hf O O Hf O O Hf O Hf O Hf O Hf Hf Hf O Hf O Hf O O O Hf O O O O O O O O O Hf O O Hf Th Th O O O O O Th Th O O Th O O O O Th O O O O Th Th O O Th O O O O Th O Th O Th O", "tags": "111000111001100110111010000111100000001000100111101011110011111010111000221111211121221112211211222122211221112111112111122122111212121122111112111111111111111111111111111111111111", "positions_angstrom": [[5.054, 9.083, 10.868], [9.14, 10.204, 11.402], [0.604, 5.396, 11.156], [5.177, 0.056, 7.224], [10.236, 8.836, 7.609], [8.065, 0.122, 8.923], [4.48, 2.262, 12.824], [1.847, 9.878, 10.517], [9.372, 8.934, 12.377], [1.141, 4.42, 8.003], [4.697, 5.555, 6.043], [0.168, 2.5, 11.035], [1.547, 3.379, 17.491], [2.021, 5.082, 5.638], [1.091, 3.98, 6.437], [0.377, 8.328, 12.198], [4.53, 8.649, 12.351], [6.965, 6.523, 7.186], [9.394, 10.512, 9.841], [4.772, 4.583, 9.813], [1.232, 6.297, 9.93], [5.476, 10.496, 8.787], [8.035, 6.702, 9.617], [4.266, 1.364, 6.824], [8.49, 2.088, 7.194], [3.159, 6.142, 6.169], [2.283, 10.496, 5.853], [5.21, 0.1, 10.338], [0.365, 3.98, 10.435], [1.674, 1.921, 11.02], [4.942, 5.933, 10.709], [9.384, 10.019, 6.814], [2.674, 8.983, 6.367], [4.204, 9.258, 6.944], [2.622, 1.268, 6.837], [8.585, 3.684, 6.85], [8.774, 4.814, 8.03], [2.877, 6.382, 7.756], [2.348, 0.856, 10.027], [6.706, 0.15, 6.617], [2.934, 7.616, 5.485], [1.292, 8.655, 7.198], [0.552, 6.985, 20.315], [8.154, 0.487, 7.345], [1.854, 2.555, 6.258], [8.206, 7.926, 11.905], [3.181, 4.481, 9.549], [5.4, 7.371, 12.844], [5.528, 3.416, 10.657], [9.471, 7.399, 7.417], [5.781, 2.425, 11.925], [7.084, 4.106, 6.259], [7.129, 5.571, 12.025], [1.82, 3.677, 15.899], [6.264, 0.941, 11.288], [2.964, 8.202, 12.244], [10.009, 3.853, 6.004], [5.543, 4.683, 8.407], [4.885, 9.81, 13.351], [9.574, 5.762, 11.603], [8.205, 6.487, 11.202], [6.956, 2.734, 13.05], [1.739, 9.26, 12.012], [2.164, 1.002, 8.396], [5.514, 5.874, 12.218], [2.068, 5.464, 8.819], [9.979, 1.522, 9.894], [3.888, 0.99, 10.423], [8.984, 9.423, 13.846], [8.352, 6.4, 8.049], [6.032, 5.204, 6.933], [10.206, 9.215, 9.19], [9.066, 3.826, 24.648], [1.56, 10.687, 24.029], [0.6, 8.521, 15.329], [4.999, 8.272, 17.59], [6.412, 9.565, 22.19], [5.388, 8.538, 20.086], [3.002, 9.087, 24.477], [2.658, 6.265, 18.52], [1.745, 4.286, 20.248], [5.326, 7.772, 22.153], [9.644, 9.171, 26.292], [5.565, 4.252, 23.506], [1.59, 2.092, 25.954], [2.771, 2.051, 24.291], [6.983, 10.143, 20.351], [4.683, 6.22, 23.459], [0.235, 0.613, 22.324], [3.82, 3.869, 24.443], [8.377, 1.908, 24.443], [1.656, 7.454, 21.96], [9.718, 5.539, 22.578], [6.501, 5.243, 25.188], [5.617, 0.505, 23.457], [4.433, 1.777, 22.4], [9.457, 7.521, 24.406], [6.903, 8.234, 26.219], [5.628, 7.107, 25.267], [3.298, 0.533, 17.223], [9.571, 10.662, 24.152], [1.195, 4.043, 24.154], [1.671, 9.139, 26.107], [6.438, 2.475, 24.005], [4.868, 4.309, 21.526], [0.317, 7.413, 25.867], [1.414, 7.302, 24.169], [1.648, 2.189, 22.53], [3.682, 4.993, 19.951], [5.628, 2.673, 17.252], [1.583, 5.518, 26.177], [3.58, 8.011, 19.039], [0.479, 4.331, 15.244], [7.021, 1.418, 21.447], [6.704, 7.205, 18.989], [2.112, 5.524, 22.467], [8.41, 5.73, 24.408], [9.398, 2.201, 22.543], [5.414, 2.453, 20.741], [7.349, 4.739, 22.836], [0.702, 4.05, 22.105], [2.714, 5.663, 24.468], [0.202, 3.875, 25.848], [3.596, 6.933, 20.84], [8.073, 9.03, 24.814], [9.586, 1.91, 26.136], [8.211, 5.224, 21.148], [5.276, 0.679, 19.612], [3.9, 2.986, 19.452], [7.07, 10.824, 24.812], [9.223, 1.472, 16.894], [9.607, 5.701, 26.188], [0.587, 9.194, 21.757], [5.087, 8.878, 24.03], [7.084, 7.425, 23.754], [3.17, 8.669, 22.526], [3.632, 7.254, 25.529], [3.998, 0.511, 24.715], [7.189, 3.575, 20.151], [9.788, 3.979, 20.577], [8.804, 2.112, 20.251], [8.984, 10.451, 20.906], [3.244, 7.688, 15.106], [0.378, 10.76, 25.742], [1.468, 6.57, 14.484], [5.684, 0.442, 17.352], [8.28, 3.038, 15.813], [7.248, 6.731, 17.032], [9.374, 6.299, 14.644], [7.925, 8.837, 18.997], [9.261, 3.065, 18.276], [0.346, 5.354, 18.712], [1.657, 10.573, 15.381], [-0.082, 1.351, 15.33], [6.708, 8.54, 15.049], [8.965, 4.035, 13.976], [6.196, 4.838, 15.593], [8.366, 5.837, 19.163], [0.428, 1.331, 20.324], [7.805, 1.039, 18.76], [7.147, 4.224, 17.622], [-0.249, 7.379, 17.76], [2.221, 9.392, 19.312], [2.939, 4.869, 15.624], [2.508, 2.371, 15.228], [5.24, 6.964, 15.595], [4.729, 3.221, 14.807], [4.798, 5.01, 13.321], [9.909, 2.681, 12.444], [2.2, 1.527, 18.87], [1.42, 5.478, 12.519], [6.85, 6.784, 21.069], [7.91, 10.594, 16.194], [1.742, 10.347, 13.168], [8.872, 8.087, 15.946], [5.493, 1.046, 15.226], [6.91, 10.566, 13.926], [5.356, 5.598, 18.802], [-0.147, 9.108, 19.438], [0.281, 10.777, 17.737]]}, "run_times": ["melt and quench of 2 cells with the learned potential PET-MAD, 64 runs (180 atoms): 2,198 to 5,347 s each on 4 vCPUs (AMD EPYC, Intel Xeon).", "r²SCAN relaxation, 127 runs (180 atoms): 214 to 1,680 s each on 16 vCPUs (AMD EPYC, Intel Xeon).", "HSE06 single point, 4 runs (180 atoms): 546 to 1,137 s each on 16 vCPUs (AMD EPYC, Intel Xeon)."]}